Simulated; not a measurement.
{"subject": "A step of wet etching: the Ga–P bond of GaCl₂(H₂O)–PH₂, attacked in water by HCl, with 3 further water molecules", "context": "The cluster is a free molecule that stands for one site of GaP, with no lattice to hold it. A metal starts with at most four neighbours here, fewer than it has in many solids, and so may react far more easily than its film. Its levels include its uptake of water, which is taken to be fast, so they aren't like for like with a nonmetal's. It can take up only the case's own few waters, which it shares with any second metal, so it may still have too few. The etchant is met in hydrochloric acid and the SC-2 clean. Clusters and etchants are crossed systematically, so this needn't be a workable etch, and one step's rate isn't a film's etch rate.", "cluster_smiles": "[OH2]->[Ga:1]([Cl])([Cl])[PH2:2]", "etchant_smiles": "[ClH:3]", "numbered_atoms": "1 is the centre, 2 leaves it, and 3 or an atom like it attacks. Protons on N, O, S and halogens are free to move, so the names are of the starting forms.", "total_charge": 0, "method": {"search": "A learned potential (OrbMol-v2), with a correction for the solvent that we fitted to DFT, searched at random for the complexes, intermediates and saddles, with protons passing directly or by way of the other molecules. It kept only paths on which the named etchant breaks the named bond, though a water may bind the centre too, and which leave the cluster's other bonds whole. So an attack by another of the molecules, on another bond or on a capping group may be faster. Most of that search ran on a quicker network that we taught to copy the potential, which then refined the lowest. A second search tried more of the waters on each metal, and other ways of sharing them and their protons, at the minima and saddles of the likelier paths, and a third did so again at those that then seemed to decide the barrier. DFT converged those that seemed clearly lower, and ωB97M-V chose among them. B3LYP-D4 binds each of a metal's ligands about 10 kJ/mol more weakly than ωB97M-V. That, and its liking for H₃O⁺, were then allowed for in choosing those forms, the paths and the side wells. All structures are closed shells, so no path by way of radicals, or of the solid's own electrons and holes, was searched.", "structures_and_vibrations": "B3LYP-D4 in PySCF, in a C-PCM continuum of water with SMD's radii (but at least 2 Å for metals), then converged the lowest candidates, followed each saddle downhill to both its ends by relaxations in short steps, and gave the vibrations, by differences of its forces. Its basis is def2-SVP on H to F, and def2-TZVP on heavier atoms without the main groups' f functions, with diffuse functions on N, chalcogens and halogens. Every structure, vibration and energy here is from DFT or beyond. ", "energies": "Final energies are single points by PySCF, in the def2-TZVPD basis with density fitting, in SMD's continuum of water at 25 °C, with SMD18's radii for Br and I and at least 2 Å for each metal. Elements past Kr have def2's scalar-relativistic core potentials, and there is no other relativity, no spin–orbit coupling and no counterpoise correction. The second continuum is C-PCM, with 1.2 times the van der Waals radii (1.32 Å for H, and at least 2.4 Å for metals) and no surface tensions. The values in a vacuum are on the same structures. There most ions with two or more negative charges don't bind their last electrons, which only the basis holds in. CCSD(T) is a composite estimate of its basis limit in a vacuum, with ωB97M-V's solvation energy added: Hartree–Fock in quadruple zeta, MP2's correlation extrapolated from triple and quadruple zeta (both by PySCF), and Psi4's DLPNO-CCSD(T) less its local MP2 in triple zeta, with its normal cut-offs, but for a tight one on pairs and looser ones on triples. The bases are jun-cc-pV(n+d)Z for H, B to F and Al to Cl, cc-pwCVnZ for the d block, and aug-cc-pwCVnZ less its highest diffuse shell for the heavier p block, with core potentials from Cu on. The d block's outer cores and the heavier p block's d shells are correlated, and other cores are frozen. On 14 small reactions of ours, the local approximation was 0.014 eV (0.6% of their mean size) from canonical CCSD(T) on average, and at most 0.04 eV (3%), and bound every complex a little too weakly.", "charges_and_bond_orders": "Charges, Wiberg's bond orders (both in intrinsic atomic orbitals) and frontier levels are ωB97M-V's in SMD. Atoms are numbered by their lines in that point's own structure, and angles are in degrees.", "free_energies": "A free energy adds to each method's energy the zero-point and thermal terms of a rigid rotor and harmonic oscillator, with Grimme's free-rotor entropy for soft modes, at 1 mol/L. Each state is the lowest arrangement that was found for it, with no symmetry number or entropy of conformers, so values are for one bond. Changes of conformer and of hydrogen bonds, the moves of protons away from an intermediate's centre or within the reactants' and products' complexes, and a metal's uptake of water are all taken to be fast.", "barriers_and_rates": "The barrier is the largest rise in free energy along the path, from the separate reactants, their complex, or any intermediate that is reached before that rise's top. B3LYP-D4, with estimated thermal terms, judges which minima off the path are so reached. But where such a minimum seemed deep enough to raise the barrier, and its way in lay within about 30 kJ/mol of that top, ωB97M-V at 25 °C settles it for all methods. Every method's barrier is along the path that is lowest by ωB97M-V, which needn't be its own lowest. Rates are Eyring's, with no tunnelling or recrossing. The continuum is that of pure water at 25 °C at every temperature, which is a rough stand-in for a hot or concentrated bath, and its own entropy is counted in the energy. Bringing molecules together costs a gas's entropy here, so a barrier from the separate reactants probably grows too fast with temperature, by roughly 15 kJ/mol in 100 K, and these rates give no reliable activation energy."}, "known_errors": "These calculations missed their check against measurements, in every method. On 31 measured rates of molecules in water, ωB97M-V's barriers are 13 kJ/mol (17%) off on average, which is over a hundredfold in rate. It orders 49 of 53 clearly different pairs of molecules' rates rightly, but its differences are about as far off as the measured ones are large. Against 19 etch rates of Si, Ge and their compounds, each taken as one site's barrier, it's 27 kJ/mol (30%) off, and orders only 16 of 21 clear pairs rightly, so it doesn't predict selectivities. Its 22 activation energies are 30 kJ/mol (51%) too low on average. No molecule tested an oxidation, fluoride's attack on Si, or any bond of Si or Ge but Si–O, and nothing tested HfO₂, ZrO₂, a low-k film or any III–V compound but AlN. For metals, ωB97M-V's barriers are 15 kJ/mol (29%) too low on average for eight exchanges on dissolved Al and Ga. Against nine etch rates of metals' oxides they are 44 (54%) too low, and order only 8 of 14 clear pairs rightly. In our own tests, three new searches in place of the one, with an earlier and less thorough way of following them up, moved 102 barriers by 4 kJ/mol (6%) on average, 13 of them by over 10, and by at most 26. Converging and vibrating the structures again in a triple-zeta basis on every atom moved 21 smaller cases' barriers by 1.2 kJ/mol (1.4%) on average, and by at most 4. The forces leave out the grid's response. Adding it, on a finer grid, moved 34 structures' free energies by 0.3 kJ/mol on average (0.4% of a typical barrier), and by at most 3.", "separate_reactants": {"about": "The zero of every level is the cluster alone at 1 mol/L, and the etchant together with its waters at 1 mol/L, each in the continuum. That leaves out the coming together of Cl⁻ and H₃O⁺ from a dilute bath, whose free energy is +22 kJ/mol by ωB97M-V at 1 mol/L, from three waters round each. Its metal has taken up no more water there, so the other levels include any that it then binds.", "cluster": {"centre": "Ga2", "centre's_charge": 0.8, "centre's_neighbours": [{"atoms": "Ga2–P3", "group": "PH₂, which leaves", "length_ang": 2.327, "bond_order": 0.96, "charge": -0.18}, {"atoms": "Ga2–O1", "group": "OH₂", "length_ang": 2.049, "bond_order": 0.36, "charge": -0.67, "hydrogen_bonds_accepted": 0, "angle_from_the_leaving_atom": 113}, {"atoms": "Ga2–Cl4", "group": "Cl", "length_ang": 2.227, "bond_order": 0.82, "charge": -0.43, "hydrogen_bonds_accepted": 0, "angle_from_the_leaving_atom": 118}, {"atoms": "Ga2–Cl5", "group": "Cl", "length_ang": 2.227, "bond_order": 0.81, "charge": -0.44, "hydrogen_bonds_accepted": 0, "angle_from_the_leaving_atom": 118}], "highest_filled_eV": -9.37, "lowest_empty_eV": 0.41}, "etchant_with_its_waters": {"molecules": "Cl⁻ + H₃O⁺ + 2 H₂O", "highest_filled_eV": -9.665}}, "mechanism": "binding first: the metal takes a new group, beside its waters or in place of one, and the bond breaks afterwards", "lowest_path_found": [{"point": "the reactants' complex", "molecules": "GaH₄POCl₂ + Cl⁻ + H₃O⁺ + 2 H₂O", "free_energy_at_25_C_kJ_per_mol": {"ωB97M-V": 9.3, "PBE0-D3(BJ)": 2.9, "r²SCAN-D4": 6.8, "LC-ωPBE-D3(BJ)": 5.5, "ωB97M-V in C-PCM": 7.3}, "energy_without_thermal_terms_by_ωB97M-V_kJ_per_mol": -48.1, "centre": "Ga2", "centre's_charge": 0.8, "centre's_neighbours": [{"atoms": "Ga2–P5", "group": "PH₂, which leaves", "length_ang": 2.334, "bond_order": 0.93, "charge": -0.19}, {"atoms": "Ga2–O1", "group": "OH₂", "length_ang": 1.984, "bond_order": 0.42, "charge": -0.7, "hydrogen_bonds_accepted": 0, "angle_from_the_leaving_atom": 110}, {"atoms": "Ga2–Cl3", "group": "Cl", "length_ang": 2.233, "bond_order": 0.8, "charge": -0.44, "hydrogen_bonds_accepted": 0, "angle_from_the_leaving_atom": 119}, {"atoms": "Ga2–Cl4", "group": "Cl", "length_ang": 2.232, "bond_order": 0.81, "charge": -0.44, "hydrogen_bonds_accepted": 0, "angle_from_the_leaving_atom": 115}]}, {"point": "saddle 1", "what": "Between the two ends of its descents, H14 moves from O9 to P5.", "unstable_mode_per_cm": "1088i", "that_mode_mostly_changes": ["O9–H14", "P5–H14"], "free_energy_at_25_C_kJ_per_mol": {"ωB97M-V": 39.0, "PBE0-D3(BJ)": 22.8, "r²SCAN-D4": 22.1, "LC-ωPBE-D3(BJ)": 22.9, "ωB97M-V in C-PCM": 35.0}, "energy_without_thermal_terms_by_ωB97M-V_kJ_per_mol": -5.4, "centre": "Ga2", "centre's_charge": 0.86, "centre's_neighbours": [{"atoms": "Ga2–P5", "group": "PH₃, which leaves", "length_ang": 2.35, "bond_order": 0.81, "charge": 0.04}, {"atoms": "Ga2–O1", "group": "OH₂", "length_ang": 1.937, "bond_order": 0.46, "charge": -0.72, "hydrogen_bonds_accepted": 0, "angle_from_the_leaving_atom": 108}, {"atoms": "Ga2–Cl3", "group": "Cl", "length_ang": 2.212, "bond_order": 0.84, "charge": -0.42, "hydrogen_bonds_accepted": 0, "angle_from_the_leaving_atom": 113}, {"atoms": "Ga2–Cl4", "group": "Cl", "length_ang": 2.212, "bond_order": 0.84, "charge": -0.42, "hydrogen_bonds_accepted": 0, "angle_from_the_leaving_atom": 115}], "other_changing_bonds": [{"atoms": "P5–H14", "length_ang": 1.659, "bond_order": 0.57}, {"atoms": "O9–H14", "length_ang": 1.284, "bond_order": 0.35}]}, {"point": "intermediate 1", "what": "an intermediate with the bond whole, and no new group other than water on the metal", "molecules": "GaH₉PO₃Cl₂⁺ + Cl⁻ + H₂O", "free_energy_at_25_C_kJ_per_mol": {"ωB97M-V": -10.2, "PBE0-D3(BJ)": 1.6, "r²SCAN-D4": -9.4, "LC-ωPBE-D3(BJ)": -13.9, "ωB97M-V in C-PCM": -23.1}, "energy_without_thermal_terms_by_ωB97M-V_kJ_per_mol": -66.7, "centre": "Ga2", "centre's_charge": 0.89, "centre's_neighbours": [{"atoms": "Ga2–P5", "group": "PH₃, which leaves", "length_ang": 2.495, "bond_order": 0.59, "charge": 0.3}, {"atoms": "Ga2–O1", "group": "OH₂", "length_ang": 2.034, "bond_order": 0.38, "charge": -0.69, "hydrogen_bonds_accepted": 0, "angle_from_the_leaving_atom": 172}, {"atoms": "Ga2–Cl3", "group": "Cl", "length_ang": 2.308, "bond_order": 0.69, "charge": -0.5, "hydrogen_bonds_accepted": 0, "angle_from_the_leaving_atom": 91}, {"atoms": "Ga2–Cl4", "group": "Cl", "length_ang": 2.31, "bond_order": 0.69, "charge": -0.5, "hydrogen_bonds_accepted": 0, "angle_from_the_leaving_atom": 94}, {"atoms": "Ga2–O7", "group": "OH₂", "length_ang": 2.121, "bond_order": 0.32, "charge": -0.69, "hydrogen_bonds_accepted": 0, "angle_from_the_leaving_atom": 86}, {"atoms": "Ga2–O8", "group": "OH₂", "length_ang": 2.095, "bond_order": 0.33, "charge": -0.69, "hydrogen_bonds_accepted": 0, "angle_from_the_leaving_atom": 87}]}, {"point": "saddle 2", "what": "Between the two ends of its descents, Ga2–Cl6 forms.", "unstable_mode_per_cm": "25i", "that_mode_mostly_changes": ["Ga2–Cl6"], "free_energy_at_25_C_kJ_per_mol": {"ωB97M-V": 13.4, "PBE0-D3(BJ)": 15.1, "r²SCAN-D4": 13.9, "LC-ωPBE-D3(BJ)": 3.5, "ωB97M-V in C-PCM": 4.1}, "energy_without_thermal_terms_by_ωB97M-V_kJ_per_mol": -40.2, "centre": "Ga2", "centre's_charge": 0.8, "centre's_neighbours": [{"atoms": "Ga2–P5", "group": "PH₃, which leaves", "length_ang": 2.411, "bond_order": 0.69, "charge": 0.34}, {"atoms": "Ga2–O1", "group": "OH₂", "length_ang": 1.939, "bond_order": 0.47, "charge": -0.71, "hydrogen_bonds_accepted": 0, "angle_from_the_leaving_atom": 124}, {"atoms": "Ga2–Cl3", "group": "Cl", "length_ang": 2.308, "bond_order": 0.68, "charge": -0.51, "hydrogen_bonds_accepted": 0, "angle_from_the_leaving_atom": 93}, {"atoms": "Ga2–Cl4", "group": "Cl", "length_ang": 2.21, "bond_order": 0.84, "charge": -0.41, "hydrogen_bonds_accepted": 0, "angle_from_the_leaving_atom": 121}, {"atoms": "Ga2–Cl6", "group": "Cl", "length_ang": 2.663, "bond_order": 0.37, "charge": -0.6, "hydrogen_bonds_accepted": 2, "angle_from_the_leaving_atom": 77}]}, {"point": "intermediate 2", "what": "an intermediate with the bond whole, and a new group other than water on the metal", "molecules": "GaH₅POCl₃ + 3 H₂O", "free_energy_at_25_C_kJ_per_mol": {"ωB97M-V": -18.4, "PBE0-D3(BJ)": -11.8, "r²SCAN-D4": -14.3, "LC-ωPBE-D3(BJ)": -25.1, "ωB97M-V in C-PCM": -31.6}, "energy_without_thermal_terms_by_ωB97M-V_kJ_per_mol": -67.3, "centre": "Ga2", "centre's_charge": 0.76, "centre's_neighbours": [{"atoms": "Ga2–P5", "group": "PH₃, which leaves", "length_ang": 2.592, "bond_order": 0.51, "charge": 0.26}, {"atoms": "Ga2–O1", "group": "OH₂", "length_ang": 2.043, "bond_order": 0.37, "charge": -0.71, "hydrogen_bonds_accepted": 0, "angle_from_the_leaving_atom": 178}, {"atoms": "Ga2–Cl3", "group": "Cl", "length_ang": 2.252, "bond_order": 0.75, "charge": -0.45, "hydrogen_bonds_accepted": 0, "angle_from_the_leaving_atom": 89}, {"atoms": "Ga2–Cl4", "group": "Cl", "length_ang": 2.249, "bond_order": 0.75, "charge": -0.45, "hydrogen_bonds_accepted": 0, "angle_from_the_leaving_atom": 89}, {"atoms": "Ga2–Cl6", "group": "Cl", "length_ang": 2.25, "bond_order": 0.75, "charge": -0.45, "hydrogen_bonds_accepted": 0, "angle_from_the_leaving_atom": 89}]}, {"point": "saddle 3", "what": "Between the two ends of its descents, Ga2–P5 breaks.", "unstable_mode_per_cm": "71i", "that_mode_mostly_changes": ["Ga2–P5"], "free_energy_at_25_C_kJ_per_mol": {"ωB97M-V": -22.6, "PBE0-D3(BJ)": -11.7, "r²SCAN-D4": -13.1, "LC-ωPBE-D3(BJ)": -25.0, "ωB97M-V in C-PCM": -33.9}, "energy_without_thermal_terms_by_ωB97M-V_kJ_per_mol": -66.8, "note": "By ωB97M-V, with the thermal terms, it lies under a neighbouring minimum, and so is no barrier from that side.", "centre": "Ga2", "centre's_charge": 0.82, "centre's_neighbours": [{"atoms": "Ga2–P5", "group": "PH₃, which leaves", "length_ang": 3.07, "bond_order": 0.24, "charge": 0.14}, {"atoms": "Ga2–O1", "group": "OH₂", "length_ang": 1.984, "bond_order": 0.42, "charge": -0.71, "hydrogen_bonds_accepted": 0, "angle_from_the_leaving_atom": 178}, {"atoms": "Ga2–Cl3", "group": "Cl", "length_ang": 2.216, "bond_order": 0.8, "charge": -0.42, "hydrogen_bonds_accepted": 0, "angle_from_the_leaving_atom": 82}, {"atoms": "Ga2–Cl4", "group": "Cl", "length_ang": 2.211, "bond_order": 0.81, "charge": -0.42, "hydrogen_bonds_accepted": 0, "angle_from_the_leaving_atom": 83}, {"atoms": "Ga2–Cl6", "group": "Cl", "length_ang": 2.211, "bond_order": 0.81, "charge": -0.42, "hydrogen_bonds_accepted": 0, "angle_from_the_leaving_atom": 83}]}, {"point": "the products' complex", "molecules": "GaH₂OCl₃ + H₃P + 3 H₂O", "free_energy_at_25_C_kJ_per_mol": {"ωB97M-V": -37.9, "PBE0-D3(BJ)": -30.5, "r²SCAN-D4": -31.5, "LC-ωPBE-D3(BJ)": -42.0, "ωB97M-V in C-PCM": -45.4}, "energy_without_thermal_terms_by_ωB97M-V_kJ_per_mol": -81.5, "centre": "Ga2", "centre's_charge": 0.92, "centre's_neighbours": [{"atoms": "Ga2–P5", "group": "PH₃, which leaves", "length_ang": 4.446, "bond_order": 0, "charge": 0.06}, {"atoms": "Ga2–O1", "group": "OH₂", "length_ang": 1.921, "bond_order": 0.47, "charge": -0.72, "hydrogen_bonds_accepted": 0}, {"atoms": "Ga2–Cl3", "group": "Cl", "length_ang": 2.2, "bond_order": 0.84, "charge": -0.41, "hydrogen_bonds_accepted": 0}, {"atoms": "Ga2–Cl4", "group": "Cl", "length_ang": 2.201, "bond_order": 0.82, "charge": -0.41, "hydrogen_bonds_accepted": 0}, {"atoms": "Ga2–Cl6", "group": "Cl", "length_ang": 2.197, "bond_order": 0.84, "charge": -0.41, "hydrogen_bonds_accepted": 0}]}], "barrier": {"at_25_C_kJ_per_mol": {"ωB97M-V": 39.0, "PBE0-D3(BJ)": 22.8, "r²SCAN-D4": 23.3, "LC-ωPBE-D3(BJ)": 22.9, "ωB97M-V in C-PCM": 35.0}, "range_over_the_methods_kJ_per_mol": 16.2, "that_range_as_percent_of_ωB97M-V's_barrier": 42, "by_ωB97M-V_it_runs": "from the separate reactants to saddle 1", "its_parts_by_ωB97M-V_kJ_per_mol": {"energy_in_a_vacuum": -87.6, "the_continuum": 82.2, "zero_point_energy": -6.0, "thermal_enthalpy": 1.7, "minus_T_times_entropy": 48.7}, "the_same_rise_by_the_structures'_B3LYP-D4_kJ_per_mol": 24.1}, "rates": [{"celsius": 25, "barrier_by_ωB97M-V_kJ_per_mol": 39.0, "log10_of_the_rate_per_second_with_1_mol_per_L_of_etchant_with_its_parts_together": {"ωB97M-V": 6.0, "PBE0-D3(BJ)": 8.8, "r²SCAN-D4": 8.7, "LC-ωPBE-D3(BJ)": 8.8, "ωB97M-V in C-PCM": 6.7}}, {"celsius": 80, "barrier_by_ωB97M-V_kJ_per_mol": 48.8, "log10_of_the_rate_per_second_with_1_mol_per_L_of_etchant_with_its_parts_together": {"ωB97M-V": 5.7, "PBE0-D3(BJ)": 8.1, "r²SCAN-D4": 8.2, "LC-ωPBE-D3(BJ)": 8.0, "ωB97M-V in C-PCM": 6.2}}], "net_reaction": {"about": "That bond's reaction with the neutral reagent, between separate molecules in the continuum with no explicit water, each at 1 mol/L but for water, which is pure. Against eight measured equilibria, ωB97M-V's net reactions are 28 kJ/mol (109%) too favourable for the four in which HF replaces a borate's OH, and 6 (47%) off on average for the rest.", "smiles": "Cl + [OH2]->[Ga]([PH2])([Cl])[Cl] >> P + [OH2]->[Ga]([Cl])([Cl])[Cl]", "free_energy_at_25_C_kJ_per_mol": {"ωB97M-V": -69.5, "PBE0-D3(BJ)": -62.5, "r²SCAN-D4": -67.6, "LC-ωPBE-D3(BJ)": -67.6, "CCSD(T)": -66.5, "ωB97M-V in C-PCM": -66.0}, "energy_without_thermal_terms_by_ωB97M-V_kJ_per_mol": -68.1}, "other_saddles_or_held_points": {"about": "These are the structures' own B3LYP-D4 energies, with no thermal terms, above the reactants' complex. None is on the paths above.", "list": [{"between": ["intermediate 2", "an intermediate with the bond whole, and a new group other than water on the metal"], "is_a_saddle": true, "energy_kJ_per_mol": 20.8, "changing_bonds_ang": ["O–H 1.36", "P–H 1.60"]}, {"between": ["the reactants' complex", "an intermediate with the bond whole, and a new group other than water on the metal"], "is_a_saddle": true, "energy_kJ_per_mol": 34.3, "changing_bonds_ang": ["Ga–Cl 2.68"]}]}, "starts_in_the_search": 10616, "doubts": ["Some of these results are doubtful; see the notes after them."], "series": ["GaCl₂(H₂O) bound to an element of group V, in which what changes is the group that leaves", "GaCl₂(H₂O)–PH₂ with each etchant"], "structures_ang": {"the separate cluster": ["O 1.525 0.280 0.326", "Ga -0.293 0.586 -0.569", "P -1.892 -0.969 0.095", "Cl 0.382 0.533 -2.691", "Cl -0.582 2.704 0.054", "H 1.925 -0.589 0.137", "H 1.510 0.359 1.298", "H -1.016 -2.069 -0.121", "H -1.558 -0.834 1.471"], "the reactants' complex": ["O 0.859 -1.222 -1.173", "Ga 1.893 -1.259 0.520", "Cl 2.798 -3.298 0.406", "Cl 3.474 0.249 0.058", "P 0.499 -0.726 2.313", "Cl -2.059 -1.960 -0.798", "O 0.443 1.278 -2.085", "O -1.885 1.009 -0.897", "O -1.551 1.804 1.484", "H -0.086 -1.546 -1.062", "H 0.780 -0.309 -1.568", "H -0.007 -2.039 2.496", "H 1.514 -0.829 3.301", "H -0.989 1.120 1.911", "H 0.440 1.439 -3.043", "H 1.035 1.949 -1.705", "H -1.014 1.186 -1.378", "H -1.995 -0.003 -0.864", "H -1.774 1.341 0.085", "H -2.376 1.817 1.998"], "saddle 1": ["O -1.194 -1.081 -1.052", "Ga 0.104 -0.305 -2.264", "Cl -1.061 1.179 -3.418", "Cl 0.734 -2.010 -3.525", "P 1.815 0.658 -0.973", "Cl -0.749 -0.008 2.964", "O -2.481 0.634 0.417", "O 0.016 -2.264 0.916", "O 1.073 1.961 1.558", "H -0.745 -1.630 -0.323", "H -1.734 -0.385 -0.542", "H 2.516 1.504 -1.855", "H 2.754 -0.373 -0.779", "H 1.419 1.401 0.456", "H -2.304 1.550 0.150", "H -1.993 0.517 1.269", "H -0.356 -3.110 1.209", "H -0.188 -1.625 1.642", "H 1.878 2.081 2.094", "H 0.497 1.305 2.058"], "intermediate 1": ["O 0.714 -1.355 -1.255", "Ga 0.389 0.621 -0.897", "Cl -0.571 0.998 -2.961", "Cl 2.583 1.154 -1.388", "P -0.182 2.933 -0.153", "Cl -1.261 -1.041 2.673", "O 1.016 0.280 1.100", "O -1.490 0.027 -0.188", "O 0.028 -3.042 0.618", "H 0.446 -2.006 -0.524", "H 1.640 -1.547 -1.477", "H 0.263 3.365 1.110", "H 0.331 3.930 -1.001", "H -1.549 3.261 -0.111", "H 0.357 -0.149 1.710", "H 1.821 -0.263 1.152", "H -1.532 -0.355 0.732", "H -1.941 -0.608 -0.770", "H -0.426 -2.527 1.326", "H -0.636 -3.676 0.302"], "saddle 2": ["O -1.205 0.934 0.584", "Ga 0.582 0.957 1.335", "Cl -0.199 0.469 3.451", "Cl 1.351 3.015 1.583", "P 2.071 -0.939 1.314", "Cl 1.442 0.886 -1.184", "O -0.091 -1.855 -1.812", "O -1.958 -1.484 0.122", "O -1.371 2.205 -1.718", "H -1.323 1.442 -0.279", "H -1.548 -0.017 0.428", "H 2.280 -1.587 2.544", "H 1.622 -1.964 0.468", "H 3.364 -0.655 0.851", "H 0.406 -1.012 -1.724", "H -0.484 -1.821 -2.698", "H -1.759 -2.063 0.874", "H -1.302 -1.725 -0.584", "H -1.450 3.169 -1.628", "H -0.427 2.045 -1.925"], "intermediate 2": ["O -0.610 -0.720 0.921", "Ga -0.973 -0.553 -1.082", "Cl 0.802 0.789 -1.429", "Cl -0.727 -2.777 -1.314", "P -1.517 -0.409 -3.613", "Cl -2.971 0.388 -0.651", "O 2.356 0.903 2.435", "O 1.793 -1.625 1.553", "O -0.333 1.683 2.130", "H -0.594 0.161 1.381", "H 0.282 -1.136 1.129", "H -0.537 -0.878 -4.511", "H -1.773 0.870 -4.147", "H -2.649 -1.115 -4.069", "H 2.915 1.429 1.843", "H 1.452 1.276 2.330", "H 2.131 -0.742 1.850", "H 2.305 -1.841 0.759", "H -0.831 1.864 2.943", "H -0.523 2.432 1.542"], "saddle 3": ["O -0.570 -0.703 1.057", "Ga -0.957 -0.570 -0.884", "Cl 0.682 0.796 -1.482", "Cl -0.730 -2.726 -1.319", "P -1.614 -0.428 -3.880", "Cl -2.988 0.283 -0.683", "O 2.412 0.896 2.534", "O 1.805 -1.608 1.643", "O -0.275 1.690 2.209", "H -0.547 0.186 1.512", "H 0.330 -1.126 1.260", "H -0.657 -0.842 -4.841", "H -1.914 0.820 -4.480", "H -2.710 -1.139 -4.429", "H 2.985 1.425 1.958", "H 1.516 1.285 2.429", "H 2.163 -0.732 1.943", "H 2.301 -1.827 0.839", "H -0.778 1.895 3.014", "H -0.455 2.426 1.601"], "the products' complex": ["O -1.615 0.071 -0.669", "Ga -1.490 1.924 -0.178", "Cl -3.547 2.510 0.335", "Cl -0.130 2.093 1.545", "P 2.916 1.372 -0.401", "Cl -0.724 2.964 -1.955", "O 0.707 -1.045 -1.119", "O 0.109 -2.601 1.141", "O -2.391 -1.548 1.169", "H -0.730 -0.344 -0.926", "H -1.992 -0.535 0.069", "H 3.264 1.569 0.958", "H 4.239 1.475 -0.905", "H 2.554 2.716 -0.660", "H 0.887 -1.435 -1.990", "H 1.415 -0.377 -0.971", "H 0.413 -2.152 0.321", "H 0.180 -3.549 0.954", "H -2.544 -1.094 2.012", "H -1.519 -2.014 1.272"]}, "notes_on_the_results": {"doubts": ["For saddle 2: the surface is so flat that the vibrations don't confirm it as a saddle."]}, "run_times": ["search by a learned potential (OrbMol-v2) plus a model of solvation, 6 runs (11 to 20 atoms): 124 to 1,479 s each on 16 vCPUs (AMD EPYC, Intel Xeon).", "convergence of saddles, with the descents to their ends, by B3LYP-D4 in C-PCM water, in PySCF, 7 runs (20 atoms): 245 to 492 s each on 8 vCPUs (AMD EPYC, Intel Xeon).", "relaxation of the lowest candidates by B3LYP-D4 in C-PCM water, in PySCF, 5 runs (20 atoms): 174 to 528 s each on 8 vCPUs (AMD EPYC, Intel Xeon).", "vibrations by B3LYP-D4 in C-PCM water, in PySCF, 9 runs (20 atoms): 530 to 630 s each on 16 vCPUs (AMD EPYC, Intel Xeon).", "def2-TZVPD single points in PySCF, in four functionals in SMD water, and in ωB97M-V also in C-PCM and a vacuum, 17 runs (2 to 20 atoms): 9 to 686 s each on 4 vCPUs (AMD EPYC, Intel Xeon).", "search by a learned potential (OrbMol-v2) plus a model of solvation, 4 runs (2 to 9 atoms): 9 to 281 s each on 4 vCPUs (AMD EPYC).", "relaxation of the lowest candidates by B3LYP-D4 in C-PCM water, in PySCF, 5 runs (2 to 11 atoms): 14 to 324 s each on 4 vCPUs (AMD EPYC).", "vibrations by B3LYP-D4 in C-PCM water, in PySCF, 5 runs (2 to 11 atoms): 7 to 290 s each on 4 vCPUs (AMD EPYC)."]}